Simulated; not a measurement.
{"material": "amorphous Y₁O₁.₀₉N₀.₂₇ on Si", "family": "amorphous insulators on silicon, germanium and other cubic channels", "design": {"channel": "Si", "host": "Y", "guest": null, "share": 0.2, "nitrogen": 0.2}, "what": "one periodic stack of amorphous Y₁O₁.₀₉N₀.₂₇ and Si(001), with two interfaces", "formula": "Y48N16O64Si88", "method": "A stack is periodic, with two abrupt interfaces on Si(001), and has no native oxide, interlayer or hydrogen. No fixed charge is added. The insulator has just enough extra anions to take the electrons of the faces' cut bonds. The insulator was melted and quenched between the faces by the learned potential PET-MAD, with every mass set to 25 u, under restraints that keep the channel whole, its back bonds free of anions, the anions apart and the film unpolarised. Then r²SCAN relaxed it for up to about eight steps at one k-point, with the channel's inner planes held, and lined up the two sides by the potentials at their atoms. The insulator's edges are medians over 5 cells of the glass alone, which PET-MAD quenched and r²SCAN relaxed. They are from PBE0 with 1/ε∞ of exact exchange, in one snapshot of PET-MAD's zero-point and 300 K vibrations. The channel's edges are HSE06's at r²SCAN's lattice, with the valence edge raised as spin–orbit coupling raises r²SCAN's. The code is our DFT code, but for the channel's lattice and spin–orbit shift and the glass's ε∞, which are VASP's. VASP is version 6.6.1, in our patched build r9 for the channel, and its unpatched build for the permittivity. Stacks and cells of the glass are tested by their structures, with limits of our own, and those that fail are left out of the means. A stack fails if no chain of bonds leads through its insulator, if it holds a molecule of N₂, or if it partly crystallised. A cell of the glass fails for either of the last two reasons, and also counts as partly crystallised if neighbouring cations' bond-order vectors q₆ overlap by over 0.5 on average. One with a bond between two anions is also run in r²SCAN on 2×2×2 k-points, and fails unless it has a gap of at least 0.5 eV there. Any that fail several tests are counted under only one. The method's own check against measurements was made without these tests. In 1 of the 8 stacks that count, the potential bends inside the channel as if that had lost electrons to the film.", "check_against_measurements": {"summary": "This method failed its check, against internal photoemission from one group on 12 channels and photoemission from seven groups on silicon. Between channels, a change in the insulator's conduction edge over the channel's valence edge was 0.68 eV off (root mean square), where 0.5 was allowed and predicting no change gives 0.70. A change of insulator was 0.69 eV off for electrons, against 0.64, and 0.87 for holes, against 0.92. Without silica, both were about twice as far off as predicting no change. Against internal photoemission, the conduction edges of insulators other than silica lay 0.5 eV too low on silicon, on average, and 0.5 eV too high on germanium. Barriers for holes were 0.7 eV too high on average, and Al₂O₃'s and HfO₂'s on silicon 0.9 to 2.3 eV too high. Nine of the alloy channels weren't compared, SiGe among them. The channel's gap, which the barrier for electrons subtracts, is unchecked, as are the density, the permittivity and the bonds.", "properties": {}}, "caveats": ["The potential feels no long-range field, and it sets where the ions near the interface end up, and so the interface's dipole. Melting eight pairs again in r²SCAN moved their mean barriers by up to 0.7 eV, and the standard errors leave that out.", "A stack has a gap if r²SCAN gives it over 0.3 eV at its one k-point. The others are averaged in, and the mean is unsound if they are the majority.", "By our own rule, a cell is partly crystallised if its cations' strongest Bragg peak is over half a perfect crystal's. Glassy ones have 0.15 to 0.4 of it, and some lie between.", "The hybrid's gaps of these glasses can miss those of real films by about 2 eV either way. Silica's is 9.9 eV against a measured 8.9 (Afanas'ev and Stesmans, 2000)."], "against_photoemission": "This very pair wasn't compared. In the check's Y₂O₃ on Si, the insulator's conduction edge over the channel's valence edge is 0.13 eV below the median of 2 series of measurements (whose values span 0.4 eV), and the barrier for holes is 0.14 eV below the median of 2 series of measurements (whose values span 0.8 eV). Nitrogen moves the valence edge, and this design may miss by another amount.", "this_stack": {"electron_barrier_ev": 1.205, "hole_barrier_ev": 1.525, "r2scan_gap_at_one_k_point_ev": 1.183}, "mean_of_all_stacks": {"electron_barrier_ev": 1.19, "hole_barrier_ev": 1.541, "percent_with_a_gap": 87.5}, "stacks_in_the_mean": "8 of 10", "partly_crystallised": false, "strongest_bragg_peak_of_the_cations": 0.282, "mean_atom_of_the_channel_faces": {"bonds_to_insulator_anions": 2.0, "bonds_to_insulator_cations": 0.0, "bonds_along_the_face": 0.0, "share_with_under_four_bonds": 0.0}, "largest_force_left_ev_angstrom": 0.053, "quench_ps": 13.8, "structure_from_learned_potential": {"lattice_angstrom": [[10.88, 0.0, 0.0], [0.0, 10.88, 0.0], [0.0, 0.0, 32.403]], "sites_fractional": [["Si", 0.0296, 0.0122, 0.4212], ["Si", 0.2342, 0.2304, 0.4206], ["Si", 0.0357, 0.5171, 0.4297], ["Si", 0.2217, 0.7365, 0.4208], ["Si", 0.5073, 0.024, 0.417], ["Si", 0.7238, 0.2218, 0.4193], ["Si", 0.5119, 0.5334, 0.4193], ["Si", 0.7158, 0.7466, 0.4187], ["Si", 0.1232, 0.3764, 0.3812], ["Si", 0.3718, 0.1321, 0.3755], ["Si", 0.1223, 0.8729, 0.3759], ["Si", 0.3682, 0.6332, 0.3779], ["Si", 0.6198, 0.3761, 0.3803], ["Si", 0.8771, 0.1206, 0.3809], ["Si", 0.6133, 0.8791, 0.3749], ["Si", 0.8769, 0.6249, 0.3859], ["Si", 0.9984, 0.251, 0.3378], ["Si", 0.2505, 0.9985, 0.3352], ["Si", 0.9934, 0.7457, 0.3372], ["Si", 0.2496, 0.4974, 0.3371], ["Si", 0.5001, 0.255, 0.3352], ["Si", 0.7523, 0.9995, 0.3363], ["Si", 0.4947, 0.7494, 0.3343], ["Si", 0.753, 0.5014, 0.3392], ["Si", 0.125, 0.125, 0.2938], ["Si", 0.375, 0.375, 0.2938], ["Si", 0.125, 0.625, 0.2938], ["Si", 0.375, 0.875, 0.2938], ["Si", 0.625, 0.125, 0.2938], ["Si", 0.875, 0.375, 0.2938], ["Si", 0.625, 0.625, 0.2938], ["Si", 0.875, 0.875, 0.2938], ["Si", 0.0, 0.0, 0.2518], ["Si", 0.25, 0.25, 0.2518], ["Si", 0.0, 0.5, 0.2518], ["Si", 0.25, 0.75, 0.2518], ["Si", 0.5, 0.0, 0.2518], ["Si", 0.75, 0.25, 0.2518], ["Si", 0.5, 0.5, 0.2518], ["Si", 0.75, 0.75, 0.2518], ["Si", 0.125, 0.375, 0.2098], ["Si", 0.375, 0.125, 0.2098], ["Si", 0.125, 0.875, 0.2098], ["Si", 0.375, 0.625, 0.2098], ["Si", 0.625, 0.375, 0.2098], ["Si", 0.875, 0.125, 0.2098], ["Si", 0.625, 0.875, 0.2098], ["Si", 0.875, 0.625, 0.2098], ["Si", 0.0, 0.25, 0.1679], ["Si", 0.25, 0.0, 0.1679], ["Si", 0.0, 0.75, 0.1679], ["Si", 0.25, 0.5, 0.1679], ["Si", 0.5, 0.25, 0.1679], ["Si", 0.75, 0.0, 0.1679], ["Si", 0.5, 0.75, 0.1679], ["Si", 0.75, 0.5, 0.1679], ["Si", 0.125, 0.125, 0.1259], ["Si", 0.375, 0.375, 0.1259], ["Si", 0.125, 0.625, 0.1259], ["Si", 0.375, 0.875, 0.1259], ["Si", 0.625, 0.125, 0.1259], ["Si", 0.875, 0.375, 0.1259], ["Si", 0.625, 0.625, 0.1259], ["Si", 0.875, 0.875, 0.1259], ["Si", 0.0024, 0.9962, 0.0817], ["Si", 0.2544, 0.2466, 0.0841], ["Si", 0.9988, 0.5023, 0.0856], ["Si", 0.2496, 0.7493, 0.0816], ["Si", 0.502, 0.0009, 0.0835], ["Si", 0.7475, 0.2509, 0.0845], ["Si", 0.5004, 0.5002, 0.0815], ["Si", 0.7502, 0.7506, 0.0834], ["Si", 0.1252, 0.3748, 0.0466], ["Si", 0.3799, 0.1272, 0.0398], ["Si", 0.1274, 0.8741, 0.036], ["Si", 0.3741, 0.6218, 0.038], ["Si", 0.6316, 0.3775, 0.0394], ["Si", 0.8665, 0.1202, 0.0435], ["Si", 0.6263, 0.8742, 0.0412], ["Si", 0.8805, 0.6289, 0.042], ["Si", 0.9831, 0.2632, 0.0087], ["Si", 0.283, 0.979, 0.997], ["Si", 0.0204, 0.7226, 0.995], ["Si", 0.2232, 0.5072, 0.0004], ["Si", 0.5275, 0.2332, 0.9977], ["Si", 0.7347, 0.0134, 0.9968], ["Si", 0.4871, 0.7672, 0.9982], ["Si", 0.7841, 0.4833, 0.9999], ["N", 0.1043, 0.2275, 0.6104], ["O", 0.9174, 0.3726, 0.5542], ["O", 0.5951, 0.9867, 0.7798], ["O", 0.7919, 0.2273, 0.6124], ["O", 0.2052, 0.8481, 0.5448], ["O", 0.3779, 0.8541, 0.8211], ["Y", 0.0816, 0.4782, 0.8256], ["Y", 0.651, 0.8392, 0.7341], ["O", 0.2523, 0.7536, 0.896], ["Y", 0.2854, 0.1619, 0.5815], ["Y", 0.9294, 0.355, 0.7393], ["O", 0.5244, 0.4634, 0.6236], ["Y", 0.8033, 0.2785, 0.8359], ["O", 0.7229, 0.8273, 0.4612], ["O", 0.7414, 0.7689, 0.8703], ["N", 0.1348, 0.6276, 0.4452], ["Y", 0.3084, 0.5219, 0.5973], ["O", 0.954, 0.7521, 0.9505], ["O", 0.6201, 0.4524, 0.5321], ["O", 0.2542, 0.0399, 0.9524], ["Y", 0.6195, 0.5141, 0.748], ["O", 0.7558, 0.5327, 0.9529], ["N", 0.7751, 0.9747, 0.9479], ["Y", 0.7995, 0.6451, 0.8224], ["N", 0.9448, 0.5037, 0.6834], ["O", 0.4388, 0.9024, 0.7129], ["N", 0.0037, 0.6825, 0.8219], ["O", 0.3837, 0.1789, 0.7897], ["O", 0.762, 0.8993, 0.6737], ["Y", 0.575, 0.6557, 0.6385], ["O", 0.5601, 0.7195, 0.9582], ["Y", 0.1258, 0.1171, 0.6677], ["O", 0.1244, 0.6149, 0.9849], ["O", 0.5722, 0.206, 0.5312], ["O", 0.2634, 0.9687, 0.6294], ["Y", 0.8737, 0.8458, 0.5033], ["Y", 0.3638, 0.6634, 0.7931], ["Y", 0.8084, 0.4261, 0.5007], ["O", 0.2991, 0.1574, 0.8752], ["O", 0.5955, 0.8289, 0.5425], ["O", 0.4453, 0.9924, 0.4612], ["Y", 0.9438, 0.4155, 0.9176], ["O", 0.0069, 0.9455, 0.4657], ["Y", 0.4666, 0.0461, 0.664], ["Y", 0.1152, 0.3647, 0.5285], ["O", 0.1438, 0.1102, 0.4342], ["O", 0.1445, 0.99, 0.7829], ["O", 0.8096, 0.629, 0.5155], ["Y", 0.0876, 0.8614, 0.6048], ["O", 0.6223, 0.1146, 0.4343], ["Y", 0.7526, 0.8808, 0.5999], ["N", 0.7382, 0.356, 0.7704], ["Y", 0.2748, 0.3025, 0.7507], ["O", 0.4568, 0.205, 0.6166], ["Y", 0.8721, 0.7039, 0.6813], ["Y", 0.615, 0.305, 0.5883], ["O", 0.2921, 0.2748, 0.4644], ["Y", 0.2147, 0.2357, 0.9313], ["Y", 0.5848, 0.2066, 0.7592], ["Y", 0.4338, 0.3364, 0.6727], ["O", 0.6218, 0.1159, 0.9887], ["O", 0.3175, 0.352, 0.5516], ["Y", 0.2868, 0.56, 0.9013], ["N", 0.602, 0.2548, 0.859], ["Y", 0.1402, 0.56, 0.699], ["N", 0.6068, 0.1681, 0.6925], ["Y", 0.4127, 0.3014, 0.846], ["O", 0.0891, 0.9674, 0.8836], ["Y", 0.7436, 0.7681, 0.9365], ["Y", 0.2416, 0.9939, 0.4943], ["Y", 0.9436, 0.1376, 0.5683], ["Y", 0.0529, 0.8067, 0.7693], ["Y", 0.9327, 0.0951, 0.916], ["O", 0.8537, 0.7697, 0.7479], ["N", 0.2332, 0.7206, 0.7433], ["O", 0.7928, 0.2563, 0.9163], ["N", 0.1274, 0.5526, 0.5597], ["Y", 0.5869, 0.6471, 0.5108], ["O", 0.3895, 0.0207, 0.5416], ["O", 0.9376, 0.7957, 0.5647], ["N", 0.0783, 0.7561, 0.664], ["N", 0.4554, 0.3969, 0.7404], ["Y", 0.3102, 0.9486, 0.8904], ["O", 0.3715, 0.6991, 0.63], ["Y", 0.6212, 0.1178, 0.9131], ["O", 0.8823, 0.0954, 0.8508], ["O", 0.4579, 0.5098, 0.4656], ["Y", 0.4075, 0.8439, 0.5766], ["O", 0.9984, 0.2916, 0.8019], ["O", 0.6233, 0.6315, 0.4355], ["O", 0.4559, 0.4632, 0.8883], ["O", 0.8151, 0.4734, 0.864], ["O", 0.5535, 0.886, 0.6231], ["O", 0.9401, 0.9999, 0.6171], ["O", 0.1277, 0.1383, 0.5307], ["O", 0.65, 0.6539, 0.698], ["Y", 0.4526, 0.3398, 0.5018], ["Y", 0.6328, 0.4111, 0.9073], ["Y", 0.5884, 0.0183, 0.5115], ["O", 0.0429, 0.1947, 0.9692], ["Y", 0.3453, 0.986, 0.7695], ["N", 0.0603, 0.2746, 0.8886], ["O", 0.8979, 0.3812, 0.9896], ["O", 0.1224, 0.4441, 0.7538], ["O", 0.2674, 0.4563, 0.6597], ["N", 0.9549, 0.2138, 0.6904], ["Y", 0.9211, 0.6026, 0.5722], ["Y", 0.2836, 0.8025, 0.6809], ["Y", 0.2208, 0.6751, 0.5117], ["O", 0.4009, 0.6522, 0.5436], ["O", 0.5072, 0.2719, 0.9493], ["O", 0.3824, 0.87, 0.9847], ["O", 0.7924, 0.0014, 0.5387], ["O", 0.2576, 0.4327, 0.9579], ["N", 0.3039, 0.1726, 0.6985], ["N", 0.5903, 0.6875, 0.7893], ["Y", 0.5797, 0.8692, 0.8344], ["O", 0.9994, 0.4383, 0.4716], ["O", 0.515, 0.9646, 0.8898], ["Y", 0.9554, 0.3489, 0.6365], ["O", 0.2743, 0.8133, 0.4605], ["Y", 0.793, 0.1051, 0.6704], ["Y", 0.0765, 0.1238, 0.8341], ["Y", 0.0553, 0.7596, 0.8856], ["O", 0.2799, 0.5029, 0.8308], ["O", 0.768, 0.6809, 0.6158], ["O", 0.0837, 0.5489, 0.8928], ["O", 0.7705, 0.2778, 0.4619]]}, "structure_after_r2scan": {"lattice_angstrom": [[10.88, 0.0, 0.0], [0.0, 10.88, 0.0], [0.0, 0.0, 32.403]], "sites_fractional": [["Si", 0.0292, 0.0105, 0.4213], ["Si", 0.2305, 0.2312, 0.4212], ["Si", 0.0334, 0.5165, 0.4287], ["Si", 0.2219, 0.7339, 0.4212], ["Si", 0.5056, 0.0236, 0.4166], ["Si", 0.7222, 0.2213, 0.4186], ["Si", 0.5139, 0.5283, 0.4192], ["Si", 0.7143, 0.745, 0.4192], ["Si", 0.1213, 0.3762, 0.3808], ["Si", 0.3702, 0.1333, 0.376], ["Si", 0.1234, 0.8719, 0.3763], ["Si", 0.3688, 0.6305, 0.3787], ["Si", 0.6206, 0.3749, 0.3794], ["Si", 0.8769, 0.1198, 0.3813], ["Si", 0.6121, 0.8774, 0.3753], ["Si", 0.8762, 0.6253, 0.3863], ["Si", 0.998, 0.2496, 0.3375], ["Si", 0.2499, 0.9987, 0.3354], ["Si", 0.9939, 0.7456, 0.3372], ["Si", 0.2495, 0.4968, 0.3369], ["Si", 0.4992, 0.2538, 0.335], ["Si", 0.7514, 0.9985, 0.3365], ["Si", 0.4939, 0.7478, 0.3344], ["Si", 0.7531, 0.5022, 0.3388], ["Si", 0.125, 0.125, 0.2938], ["Si", 0.375, 0.375, 0.2938], ["Si", 0.125, 0.625, 0.2938], ["Si", 0.375, 0.875, 0.2938], ["Si", 0.625, 0.125, 0.2938], ["Si", 0.875, 0.375, 0.2938], ["Si", 0.625, 0.625, 0.2938], ["Si", 0.875, 0.875, 0.2938], ["Si", 0.0, 0.0, 0.2518], ["Si", 0.25, 0.25, 0.2518], ["Si", 0.0, 0.5, 0.2518], ["Si", 0.25, 0.75, 0.2518], ["Si", 0.5, 0.0, 0.2518], ["Si", 0.75, 0.25, 0.2518], ["Si", 0.5, 0.5, 0.2518], ["Si", 0.75, 0.75, 0.2518], ["Si", 0.125, 0.375, 0.2098], ["Si", 0.375, 0.125, 0.2098], ["Si", 0.125, 0.875, 0.2098], ["Si", 0.375, 0.625, 0.2098], ["Si", 0.625, 0.375, 0.2098], ["Si", 0.875, 0.125, 0.2098], ["Si", 0.625, 0.875, 0.2098], ["Si", 0.875, 0.625, 0.2098], ["Si", 0.0, 0.25, 0.1679], ["Si", 0.25, 0.0, 0.1679], ["Si", 0.0, 0.75, 0.1679], ["Si", 0.25, 0.5, 0.1679], ["Si", 0.5, 0.25, 0.1679], ["Si", 0.75, 0.0, 0.1679], ["Si", 0.5, 0.75, 0.1679], ["Si", 0.75, 0.5, 0.1679], ["Si", 0.125, 0.125, 0.1259], ["Si", 0.375, 0.375, 0.1259], ["Si", 0.125, 0.625, 0.1259], ["Si", 0.375, 0.875, 0.1259], ["Si", 0.625, 0.125, 0.1259], ["Si", 0.875, 0.375, 0.1259], ["Si", 0.625, 0.625, 0.1259], ["Si", 0.875, 0.875, 0.1259], ["Si", 0.0034, 0.9958, 0.0818], ["Si", 0.2551, 0.246, 0.0842], ["Si", 0.9992, 0.5017, 0.0855], ["Si", 0.2504, 0.7481, 0.0815], ["Si", 0.5031, 0.0006, 0.0834], ["Si", 0.7493, 0.2497, 0.0843], ["Si", 0.5012, 0.4995, 0.0816], ["Si", 0.7508, 0.7501, 0.0835], ["Si", 0.126, 0.3737, 0.0467], ["Si", 0.3802, 0.1267, 0.0397], ["Si", 0.1278, 0.8728, 0.036], ["Si", 0.3757, 0.6212, 0.0379], ["Si", 0.6335, 0.3776, 0.0394], ["Si", 0.8692, 0.12, 0.0428], ["Si", 0.629, 0.8745, 0.0412], ["Si", 0.8804, 0.6289, 0.0419], ["Si", 0.9843, 0.2651, 0.0079], ["Si", 0.2842, 0.9765, 0.9972], ["Si", 0.0206, 0.7213, 0.9949], ["Si", 0.2233, 0.5066, 0.0006], ["Si", 0.5313, 0.2309, 0.9987], ["Si", 0.7376, 0.0128, 0.9963], ["Si", 0.4901, 0.7671, 0.9985], ["Si", 0.7858, 0.4841, 0.9993], ["N", 0.105, 0.2064, 0.6125], ["O", 0.9257, 0.355, 0.5524], ["O", 0.5922, 0.9852, 0.7787], ["O", 0.7952, 0.2208, 0.6122], ["O", 0.2035, 0.8425, 0.546], ["O", 0.3769, 0.8635, 0.8221], ["Y", 0.0785, 0.4706, 0.8271], ["Y", 0.6408, 0.8343, 0.733], ["O", 0.2565, 0.7517, 0.8935], ["Y", 0.2829, 0.1534, 0.5817], ["Y", 0.9269, 0.3521, 0.7383], ["O", 0.5226, 0.4544, 0.6235], ["Y", 0.8022, 0.2808, 0.8349], ["O", 0.7221, 0.8234, 0.4622], ["O", 0.7483, 0.7667, 0.8679], ["N", 0.1323, 0.626, 0.445], ["Y", 0.3091, 0.5124, 0.5956], ["O", 0.9555, 0.7524, 0.9503], ["O", 0.6201, 0.4419, 0.5335], ["O", 0.2511, 0.0363, 0.9529], ["Y", 0.6119, 0.5128, 0.7491], ["O", 0.7586, 0.5315, 0.9519], ["N", 0.7784, 0.9763, 0.9472], ["Y", 0.8116, 0.6488, 0.8184], ["N", 0.9455, 0.496, 0.6813], ["O", 0.4398, 0.8962, 0.7124], ["N", 0.0145, 0.6844, 0.8208], ["O", 0.3787, 0.1773, 0.7914], ["O", 0.7617, 0.8888, 0.6755], ["Y", 0.5755, 0.6443, 0.6377], ["O", 0.5643, 0.7195, 0.9586], ["Y", 0.1292, 0.1059, 0.6709], ["O", 0.1248, 0.6139, 0.9848], ["O", 0.5739, 0.1939, 0.5327], ["O", 0.2646, 0.9596, 0.6309], ["Y", 0.8761, 0.8369, 0.5035], ["Y", 0.3567, 0.6696, 0.7968], ["Y", 0.8116, 0.4189, 0.5016], ["O", 0.3253, 0.1562, 0.8808], ["O", 0.5934, 0.8174, 0.543], ["O", 0.444, 0.9934, 0.4613], ["Y", 0.9502, 0.4112, 0.9164], ["O", 0.0064, 0.9426, 0.4658], ["Y", 0.4686, 0.0397, 0.6635], ["Y", 0.1217, 0.3534, 0.5234], ["O", 0.1431, 0.1088, 0.4345], ["O", 0.1431, 0.9864, 0.7801], ["O", 0.8092, 0.6203, 0.5171], ["Y", 0.0846, 0.8604, 0.6064], ["O", 0.6204, 0.1144, 0.4332], ["Y", 0.7525, 0.8712, 0.5999], ["N", 0.7342, 0.3542, 0.7694], ["Y", 0.274, 0.3003, 0.7517], ["O", 0.4527, 0.1978, 0.6172], ["Y", 0.8671, 0.6947, 0.6825], ["Y", 0.6142, 0.2949, 0.5892], ["O", 0.2811, 0.2791, 0.466], ["Y", 0.221, 0.2339, 0.9313], ["Y", 0.584, 0.2059, 0.7568], ["Y", 0.4288, 0.3296, 0.6722], ["O", 0.6226, 0.1125, 0.9885], ["O", 0.3203, 0.3424, 0.551], ["Y", 0.2863, 0.5581, 0.9012], ["N", 0.6054, 0.2572, 0.8606], ["Y", 0.1388, 0.5536, 0.6983], ["N", 0.6104, 0.1594, 0.6913], ["Y", 0.4163, 0.3011, 0.8466], ["O", 0.0925, 0.9696, 0.8823], ["Y", 0.7447, 0.7703, 0.9343], ["Y", 0.2419, 0.9873, 0.4946], ["Y", 0.9423, 0.1314, 0.5674], ["Y", 0.0568, 0.8014, 0.7666], ["Y", 0.9349, 0.0938, 0.9155], ["O", 0.8498, 0.7472, 0.7505], ["N", 0.2358, 0.7152, 0.7433], ["O", 0.7997, 0.2584, 0.9154], ["N", 0.1282, 0.5416, 0.5584], ["Y", 0.5872, 0.636, 0.5113], ["O", 0.3894, 0.0118, 0.5419], ["O", 0.9417, 0.7854, 0.565], ["N", 0.0748, 0.7553, 0.6662], ["N", 0.4565, 0.3864, 0.7393], ["Y", 0.3173, 0.948, 0.8899], ["O", 0.3729, 0.6902, 0.6299], ["Y", 0.6212, 0.1153, 0.9125], ["O", 0.8799, 0.0957, 0.8506], ["O", 0.4634, 0.4985, 0.4656], ["Y", 0.4067, 0.8357, 0.5769], ["O", 0.9954, 0.2848, 0.7996], ["O", 0.623, 0.6287, 0.4354], ["O", 0.4561, 0.4615, 0.8896], ["O", 0.8438, 0.4728, 0.8584], ["O", 0.5541, 0.8828, 0.6228], ["O", 0.9296, 0.9898, 0.6165], ["O", 0.1281, 0.1343, 0.5305], ["O", 0.6442, 0.6464, 0.6979], ["Y", 0.4571, 0.3279, 0.5017], ["Y", 0.6297, 0.4076, 0.9102], ["Y", 0.5885, 0.0072, 0.5117], ["O", 0.0414, 0.2039, 0.9664], ["Y", 0.3466, 0.9884, 0.7685], ["N", 0.0738, 0.2766, 0.8847], ["O", 0.8996, 0.3832, 0.9896], ["O", 0.1199, 0.4398, 0.753], ["O", 0.2627, 0.4478, 0.6585], ["N", 0.9567, 0.2055, 0.6912], ["Y", 0.9256, 0.594, 0.5735], ["Y", 0.2872, 0.7952, 0.681], ["Y", 0.218, 0.6702, 0.5122], ["O", 0.3986, 0.6438, 0.5435], ["O", 0.5129, 0.2734, 0.9505], ["O", 0.3853, 0.8695, 0.9844], ["O", 0.7925, 0.9898, 0.5387], ["O", 0.2578, 0.4316, 0.9582], ["N", 0.3055, 0.1643, 0.7009], ["N", 0.5784, 0.6889, 0.7893], ["Y", 0.5821, 0.8673, 0.8333], ["O", 0.9977, 0.4339, 0.47], ["O", 0.5235, 0.9559, 0.8907], ["Y", 0.9619, 0.336, 0.6364], ["O", 0.2752, 0.8084, 0.4615], ["Y", 0.7963, 0.0953, 0.6697], ["Y", 0.0692, 0.1191, 0.8314], ["Y", 0.059, 0.7592, 0.8845], ["O", 0.2789, 0.4997, 0.8313], ["O", 0.7691, 0.6727, 0.6164], ["O", 0.0853, 0.5509, 0.8933], ["O", 0.7644, 0.2762, 0.4621]]}, "definitions": "The barrier for holes is the channel's valence edge less the insulator's, and that for electrons is the insulator's conduction edge less the channel's. By our own rule, the glass's valence edge passes over one filled level for every 20 anions, which in oxides usually puts it 0.2 to 0.7 eV under the highest, and with nitrogen can put it further. Its conduction edge passes over up to as many empty levels that are spread over fewer than ten atoms.", "run_times": ["r²SCAN and HSE06 on the channel's crystal in our DFT code (8 atoms): 26 s on 16 vCPUs (Intel Xeon).", "melt, quench and vibrations of the glass with PET-MAD, 6 runs (97 atoms): 2,168 to 2,797 s each on 4 vCPUs (AMD EPYC).", "r²SCAN relaxation of the glass in our DFT code, 6 runs (97 atoms): 116 to 589 s each on 16 vCPUs (AMD EPYC, Intel Xeon).", "levels of the glass in our DFT code, once with HSE06 and twice with dielectric-dependent PBE0, 6 runs (97 atoms): 223 to 347 s each on 16 vCPUs (AMD EPYC).", "melt and quench of the insulator on the channel with PET-MAD, 10 runs (216 atoms): 533 to 1,478 s each on 16 vCPUs (AMD EPYC, Intel Xeon).", "r²SCAN relaxation of the stack in our DFT code, 10 runs (216 atoms): 101 to 338 s each on 16 vCPUs (AMD EPYC, Intel Xeon)."]}